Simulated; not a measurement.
{"series": "on β-Si₃N₄(0001) with 6.0 NH₂ and 6.0 NH per nm²: first TaCl₅ binds at N–H and loses Cl as HCl; then NH₃ replaces the grafted group's Cl with NH₂, releasing HCl (four times); and in this step a precursor of Si binds at the grafted group's N–H and loses Cl as HCl", "what_changes": "the rest of the precursor", "about": "These values are gathered from the members' own records, and the series may have further members that aren't given here. A pair of members is compared in the methods that have both. The methods disagree on it if two put it in opposite orders, each by more than any stated margin, and it's otherwise too close to tell if one is within that margin. Signs are counted likewise. A percentage is null where the mean size is within the margin. Agreement between methods doesn't show that they're right.", "quantities": [{"quantity": "the adsorption energy, in eV", "methods_and_checks": [{"for": ["SiH₂Cl₂"], "about": "Plane-wave PAW DFT on slabs in VASP 6.6.1, with no zero-point terms. A learned potential proposed the structures, r²SCAN+rVV10 converged them, and any other method is a single point on those. This sort of step missed our check against measurements. Against 4 measured apparent activation energies, of silanes with silica's OH and of water with Al–CH₃, with zero-point terms added, r²SCAN+rVV10 was off by 0.27 eV on average (31% of their mean size), and too low in 2. On the same structures the error was 0.26 eV (30%) in HSE06-D3(BJ), 0.28 eV (33%) in rev-vdW-DF2, 0.48 eV (56%) in RPBE. Of 5 differences over 0.3 eV between those cases, r²SCAN+rVV10 had the right sign in 3, and was off by 0.45 eV (55%) on average. One reference was measured in supercritical CO₂, and one is our slope through two measured rates. No barrier of a metal precursor, or on a nitride, was checked. As a rough test of energies, one molecule's ligand exchanges in r²SCAN+rVV10 released this share of a whole cycle's measured heat, which includes the film's condensation: 72% for Al₂O₃. These checks, and any counts of repeated searches, are from calculations in our DFT code, another code. On our DFT code's structures for 81 cases, VASP's barriers and energies differed from that code's by a mean 0.016 eV in r²SCAN+rVV10 (1.4% of their mean size), by 0.009 eV or less in HSE06-D3(BJ) and RPBE (under 1%), and by 0.031 eV in rev-vdW-DF2 (3%). In the 38 quickest of 64 cases that were repeated whole, r²SCAN+rVV10's values differed by a median 0.013 eV (1%). But three of those searches ended with another path or site, and had values up to fourfold, or 1.5 eV, apart. RPBE has no dispersion term, so can put a state that dispersion binds, as it does a large adsorbed molecule, far too high. The methods' agreement is therefore also counted without it. A value “on a cluster” is a hybrid's on the slab, corrected to the named method on a cluster that is cut from it, and so isn't independent of that hybrid's."}, {"for": ["Si₂Cl₆"], "about": "Plane-wave PAW DFT on slabs in VASP 6.6.1, with no zero-point terms. A learned potential proposed the structures, r²SCAN+rVV10 converged them, and any other method is a single point on those. This sort of step missed our check against measurements. Against 4 measured apparent activation energies, of silanes with silica's OH and of water with Al–CH₃, with zero-point terms added, r²SCAN+rVV10 was off by 0.27 eV on average (31% of their mean size), and too low in 2. On the same structures the error was 0.26 eV (30%) in HSE06-D3(BJ), 0.28 eV (33%) in rev-vdW-DF2, 0.48 eV (56%) in RPBE. Of 5 differences over 0.3 eV between those cases, r²SCAN+rVV10 had the right sign in 3, and was off by 0.45 eV (55%) on average. One reference was measured in supercritical CO₂, and one is our slope through two measured rates. No barrier of a metal precursor, or on a nitride, was checked. As a rough test of energies, one molecule's ligand exchanges in r²SCAN+rVV10 released this share of a whole cycle's measured heat, which includes the film's condensation: 72% for Al₂O₃. These checks, and any counts of repeated searches, are from calculations in our DFT code, another code. On our DFT code's structures for 81 cases, VASP's barriers and energies differed from that code's by a mean 0.016 eV in r²SCAN+rVV10 (1.4% of their mean size), by 0.009 eV or less in HSE06-D3(BJ) and RPBE (under 1%), and by 0.031 eV in rev-vdW-DF2 (3%). In the 38 quickest of 64 cases that were repeated whole, r²SCAN+rVV10's values differed by a median 0.013 eV (1%). But three of those searches ended with another path or site, and had values up to fourfold, or 1.5 eV, apart. RPBE has no dispersion term, so can put a state that dispersion binds, as it does a large adsorbed molecule, far too high. The methods' agreement is therefore also counted without it."}], "members": [{"member": "SiH₂Cl₂", "note": "Its own record lists a doubt. Its path starts with one bond already parted, for which no saddle was located. A deeper minimum, in which a bond had already parted, isn't counted. Its barrier is out of a deeper well, in which a ligand has passed to the surface.", "r²SCAN+rVV10": -1.35, "HSE06-D3(BJ)": -1.44, "rev-vdW-DF2": -1.25, "RPBE": -0.39, "ωB97M-V on a cluster": -1.38}, {"member": "Si₂Cl₆", "note": "Its own record lists a doubt.", "r²SCAN+rVV10": -1.58, "HSE06-D3(BJ)": -1.7, "rev-vdW-DF2": -1.47, "RPBE": -0.08}], "agreement": {"margin": 0.03, "all methods but RPBE and ωB97M-V on a cluster": {"on_each_member's_sign": {"agree": 2, "disagree": 0}, "on_each_pair's_order": {"agree": 1, "disagree": 0}}, "all methods": {"on_each_member's_sign": {"agree": 2, "disagree": 0}, "on_each_pair's_order": {"agree": 0, "disagree": 1}}, "HSE06-D3(BJ) against r²SCAN+rVV10": {"on_each_member's_sign": {"agree": 2, "disagree": 0}, "on_each_pair's_order": {"agree": 1, "disagree": 0}, "mean_difference": -0.105, "mean_absolute_difference_as_percent_of_the_mean_size": 7.2, "mean_absolute_difference_in_changes_between_members_as_percent_of_their_mean_size": 13.0}, "rev-vdW-DF2 against r²SCAN+rVV10": {"on_each_member's_sign": {"agree": 2, "disagree": 0}, "on_each_pair's_order": {"agree": 1, "disagree": 0}, "mean_difference": 0.105, "mean_absolute_difference_as_percent_of_the_mean_size": 7.2, "mean_absolute_difference_in_changes_between_members_as_percent_of_their_mean_size": 4.3}, "RPBE against r²SCAN+rVV10": {"on_each_member's_sign": {"agree": 2, "disagree": 0}, "on_each_pair's_order": {"agree": 0, "disagree": 1}, "mean_difference": 1.23, "mean_absolute_difference_as_percent_of_the_mean_size": 84.0, "mean_absolute_difference_in_changes_between_members_as_percent_of_their_mean_size": 234.8}}}, {"quantity": "the reaction energy, in eV", "methods_and_checks": [{"for": ["SiH₂Cl₂"], "about": "Plane-wave PAW DFT on slabs in VASP 6.6.1, with no zero-point terms. A learned potential proposed the structures, r²SCAN+rVV10 converged them, and any other method is a single point on those. This sort of step missed our check against measurements. Against 4 measured apparent activation energies, of silanes with silica's OH and of water with Al–CH₃, with zero-point terms added, r²SCAN+rVV10 was off by 0.27 eV on average (31% of their mean size), and too low in 2. On the same structures the error was 0.26 eV (30%) in HSE06-D3(BJ), 0.28 eV (33%) in rev-vdW-DF2, 0.48 eV (56%) in RPBE. Of 5 differences over 0.3 eV between those cases, r²SCAN+rVV10 had the right sign in 3, and was off by 0.45 eV (55%) on average. One reference was measured in supercritical CO₂, and one is our slope through two measured rates. No barrier of a metal precursor, or on a nitride, was checked. As a rough test of energies, one molecule's ligand exchanges in r²SCAN+rVV10 released this share of a whole cycle's measured heat, which includes the film's condensation: 72% for Al₂O₃. These checks, and any counts of repeated searches, are from calculations in our DFT code, another code. On our DFT code's structures for 81 cases, VASP's barriers and energies differed from that code's by a mean 0.016 eV in r²SCAN+rVV10 (1.4% of their mean size), by 0.009 eV or less in HSE06-D3(BJ) and RPBE (under 1%), and by 0.031 eV in rev-vdW-DF2 (3%). In the 38 quickest of 64 cases that were repeated whole, r²SCAN+rVV10's values differed by a median 0.013 eV (1%). But three of those searches ended with another path or site, and had values up to fourfold, or 1.5 eV, apart. RPBE has no dispersion term, so can put a state that dispersion binds, as it does a large adsorbed molecule, far too high. The methods' agreement is therefore also counted without it. A value “on a cluster” is a hybrid's on the slab, corrected to the named method on a cluster that is cut from it, and so isn't independent of that hybrid's."}, {"for": ["Si₂Cl₆"], "about": "Plane-wave PAW DFT on slabs in VASP 6.6.1, with no zero-point terms. A learned potential proposed the structures, r²SCAN+rVV10 converged them, and any other method is a single point on those. This sort of step missed our check against measurements. Against 4 measured apparent activation energies, of silanes with silica's OH and of water with Al–CH₃, with zero-point terms added, r²SCAN+rVV10 was off by 0.27 eV on average (31% of their mean size), and too low in 2. On the same structures the error was 0.26 eV (30%) in HSE06-D3(BJ), 0.28 eV (33%) in rev-vdW-DF2, 0.48 eV (56%) in RPBE. Of 5 differences over 0.3 eV between those cases, r²SCAN+rVV10 had the right sign in 3, and was off by 0.45 eV (55%) on average. One reference was measured in supercritical CO₂, and one is our slope through two measured rates. No barrier of a metal precursor, or on a nitride, was checked. As a rough test of energies, one molecule's ligand exchanges in r²SCAN+rVV10 released this share of a whole cycle's measured heat, which includes the film's condensation: 72% for Al₂O₃. These checks, and any counts of repeated searches, are from calculations in our DFT code, another code. On our DFT code's structures for 81 cases, VASP's barriers and energies differed from that code's by a mean 0.016 eV in r²SCAN+rVV10 (1.4% of their mean size), by 0.009 eV or less in HSE06-D3(BJ) and RPBE (under 1%), and by 0.031 eV in rev-vdW-DF2 (3%). In the 38 quickest of 64 cases that were repeated whole, r²SCAN+rVV10's values differed by a median 0.013 eV (1%). But three of those searches ended with another path or site, and had values up to fourfold, or 1.5 eV, apart. RPBE has no dispersion term, so can put a state that dispersion binds, as it does a large adsorbed molecule, far too high. The methods' agreement is therefore also counted without it."}], "members": [{"member": "SiH₂Cl₂", "note": "Its own record lists a doubt. A deeper minimum, in which a bond had already parted, isn't counted. Its barrier is out of a deeper well, in which a ligand has passed to the surface.", "r²SCAN+rVV10": -0.19, "HSE06-D3(BJ)": -0.31, "rev-vdW-DF2": -0.15, "RPBE": 0.24}, {"member": "Si₂Cl₆", "note": "Its own record lists a doubt.", "r²SCAN+rVV10": -0.43, "HSE06-D3(BJ)": -0.54, "rev-vdW-DF2": -0.35, "RPBE": 0.33}], "agreement": {"margin": 0.03, "all methods but RPBE": {"on_each_member's_sign": {"agree": 2, "disagree": 0}, "on_each_pair's_order": {"agree": 1, "disagree": 0}}, "all methods": {"on_each_member's_sign": {"agree": 0, "disagree": 2}, "on_each_pair's_order": {"agree": 0, "disagree": 1}}, "HSE06-D3(BJ) against r²SCAN+rVV10": {"on_each_member's_sign": {"agree": 2, "disagree": 0}, "on_each_pair's_order": {"agree": 1, "disagree": 0}, "mean_difference": -0.115, "mean_absolute_difference_as_percent_of_the_mean_size": 37.1, "mean_absolute_difference_in_changes_between_members_as_percent_of_their_mean_size": 4.2}, "rev-vdW-DF2 against r²SCAN+rVV10": {"on_each_member's_sign": {"agree": 2, "disagree": 0}, "on_each_pair's_order": {"agree": 1, "disagree": 0}, "mean_difference": 0.06, "mean_absolute_difference_as_percent_of_the_mean_size": 19.4, "mean_absolute_difference_in_changes_between_members_as_percent_of_their_mean_size": 16.7}, "RPBE against r²SCAN+rVV10": {"on_each_member's_sign": {"agree": 0, "disagree": 2}, "on_each_pair's_order": {"agree": 0, "disagree": 1}, "mean_difference": 0.595, "mean_absolute_difference_as_percent_of_the_mean_size": 191.9, "mean_absolute_difference_in_changes_between_members_as_percent_of_their_mean_size": 137.5}}}]}